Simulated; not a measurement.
{"formula": "BaZnGa6", "space_group": "P4/mmm", "property": "relaxed structure and formation energy", "method": {"name": "r²SCAN", "program": "dft", "known_error": "On alloys and other crystals with few anions or none in our tests, it missed measured formation enthalpies by 0.05 eV per atom and volumes by 1.5% on average. Its competing phases and elements may have used one too. Put on one zero, their energies agreed within 0.13 meV per atom in nine of ten, but about one magnetic run in fifty ended in another state."}, "notes": ["A learned potential took the relaxation's first steps, and DFT finished it. No distortion of lower symmetry was looked for, except any that an order of spins or orbitals brings, so the crystal may be unstable against one.", "The hull is built from a list of measured and predicted phases of these elements, in the same method. Most of those were relaxed by a learned potential and then loosely by DFT, which in a few left the potential's cell as it was.", "The states at the Fermi level are averaged over about 0.1 eV.", "A label such as Ga1 counts that element's sites, in the structure's order.", "The formation energy is relative to bcc Ba, hcp Zn and α-Ga.", "Our list of phases has no other structure of this formula, so none was compared."], "values": {"formation_energy_eV_per_atom": -0.33, "energy_above_hull_meV_per_atom": 0, "cohesive_energy_eV_per_atom": 2.9, "band_gap_eV": 0.0, "states_at_fermi_level_per_eV_per_atom": 0.25, "unenhanced_sommerfeld_coefficient_mJ_per_K2_per_mol_of_atoms": 0.6, "density_g_per_cm3": 6.26, "volume_Å3_per_atom": 20.58, "magnetic_order": "none", "dimensions_of_bonding": 3, "is_polar": false, "nearest_neighbours_Å": {"Ga–Ga": 2.58, "Zn–Ga": 2.64, "Ba–Ga": 3.46}, "neighbours": {"Ba": "16 Ga (8 at 3.46 and 8 at 3.49 Å)", "Zn": "8 Ga at 2.64 Å [cube]", "Ga1": "5 Ga (1 at 2.58 and 4 at 2.64 Å) and 4 Ba at 3.49 Å", "Ga2": "7 Ga (1 at 2.62, 2 at 2.64 and 4 at 3.25 Å), 2 Zn at 2.64 Å and 2 Ba at 3.46 Å"}, "shortest_distances_of_other_pairs_Å": {"Ba–Zn": 3.9}, "lowest_mixture_of_other_formulas": [{"formula": "BaGa4", "space_group": "I4/mmm", "share_of_atoms": 0.577, "formation_energy_eV_per_atom": -0.509, "structure_is_from": "the Materials Project"}, {"formula": "Ga", "share_of_atoms": 0.288}, {"formula": "BaZn13", "space_group": "Fm-3c", "share_of_atoms": 0.135, "formation_energy_eV_per_atom": -0.216, "structure_is_from": "the Materials Project"}], "energy_above_that_mixture_meV_per_atom": -7}, "structure": {"cell": {"a": 4.592, "c": 7.808}, "sites": [["Ba", "1a", 0, 0, 0], ["Zn", "1b", 0, 0, 0.5], ["Ga", "2h", 0.5, 0.5, 0.165], ["Ga", "4i", 0, 0.5, 0.3321]], "relaxed_in": "r²SCAN", "before_relaxation": {"source": "a calculated one from the Alexandria database", "space_group": "P4/mmm", "cell": {"a": 4.651, "c": 7.921}, "sites": [["Ba", "1a", 0, 0, 0], ["Zn", "1b", 0, 0, 0.5], ["Ga", "2h", 0.5, 0.5, 0.1639], ["Ga", "4i", 0, 0.5, 0.3312]]}}, "notes_on_the_results": {"notes": ["The relaxed crystal is itself among the listed phases, one from Alexandria.", "No moments survive from a start with parallel spins.", "Its electrons could fill whole bands, but these overlap the next by at least 1.58 eV."]}, "run_times": {"relaxation_and_ground_state": ["The learned potential PET-MAD, first guess at the structure, which DFT may not use (8 atoms): 11 s on 4 vCPUs (AMD EPYC).", "r²SCAN single point, 4 runs (8 atoms): from 8 s (75 k-points, spin-polarised) to 17 s (512 k-points) on 4 vCPUs (AMD EPYC), summing to 47 s.", "r²SCAN relaxation (8 atoms, 216 k-points, 4 steps): 16 s on 4 vCPUs (AMD EPYC).", "r²SCAN relaxation (8 atoms, 512 k-points, 5 steps): 10 s on 16 vCPUs (AMD EPYC).", "r²SCAN single point with band energies (8 atoms, 294 k-points, bands at 138 k-points): 24 s on 4 vCPUs (AMD EPYC).", "Together these used 9.2 vCPU-minutes."]}}